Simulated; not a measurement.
{"material": "amorphous Si₇₆B₂₄ oxynitride with 12% N", "nominal_atomic_percent": {"B": 8.65, "N": 7.67, "O": 56.27, "Si": 27.4}, "how_its_cells_were_made": "The learned potential PET-MAD-S 1.6 cooled 6 melts of about 98 atoms (starting temperature 4400 to 4500 K) at 120 K/ps, with its pressure corrected to DFT's, to 45% of their starting temperature, and then to 300 K in a few ps. VASP, in r²SCAN+rVV10 without spin, then relaxed each glass's atoms and volume at 0 K. Springs kept the hot anions from pairing. So fast a quench leaves more disorder than a real glass has, and the composition may really crystallise or unmix.", "caution": "Some of these results are doubtful; see the notes after them.", "cells": 6, "density": {"method": "The volume that VASP's r²SCAN+rVV10 gave after the learned potential's quench.", "known_error": "It was 4% from the measured density (root mean square) in 45 oxide glasses and dense films.", "caution": "Some of these results are doubtful; see the notes after them.", "g_per_cm3": 2.18, "notes_on_the_results": {"caution": ["In cell 1, 11% of the volume lies over 2.2 Å from any atom, where silica's cells have under 10%. Such holes can put the density, the conductivity and the dielectric constants far under a dense film's."]}}, "thermal_conductivity": {"method": "Calculated by the harmonic theory of Allen and Feldman, in r²SCAN+rVV10 without spin, by our plane-wave PAW DFT code. That relaxed each cell's atoms again at its volume, to 0.003 eV/Å, and found its force constants by perturbation theory, at 500 eV and Γ. They were interpolated to 4×4×4 wavevectors, with the long-ranged forces of the Born charges. A mode's diffusivity sums its couplings to the others by the heat flux, and we gave that sum's delta function a Gaussian's standard deviation of 1.6 to 1.7 meV, which is four spacings of the lower half of the modes. The modes have Bose–Einstein statistics, and the structure is frozen at every temperature. Anharmonicity, the long free paths of sound waves, any electrons' heat and a film's interfaces are left out.", "known_error": "It usually reads low, and it failed its check on films. For about 55 bulk oxide glasses at room temperature, it gave a median 0.8 of the measured value, and 0.65 to 1.1 for eight in ten. About a quarter of those were measured as diffusivities, which we multiplied by our own heat capacities. For 19 oxide and nitride films the median was 0.8 too, but that range was 0.5 to 1.6, and it predicted the changes between one laboratory's films no better than assuming none. In–Zn and In–Ga–Zn oxides read 0.45 to 0.75, and no oxide of Hf or Zr could be checked. Other temperatures are nearly unchecked, and the cold values can be much lower still, as Si₃N₄'s was at 100 K.", "numerical_tests": "In tests on three to fourteen oxide cells each, other k-points, a higher cutoff or HSE06 moved the value at 300 K by under 2%. Twice the atoms moved Al₂O₃'s by 2%, and SiO₂'s by −1 ± 8%. VASP's force constants, with our own sum, agreed within 3% in two cells.", "at_300_k_w_per_m_k": 0.834, "its_standard_error_over_the_cells": 0.02, "by_cell_at_300_k_w_per_m_k": {"1": 0.734, "2": 0.843, "3": 0.829, "4": 0.866, "5": 0.894, "6": 0.839}, "thermal_diffusivity_at_300_k_mm2_per_s": 0.508, "by_temperature_w_per_m_k": {"100 K": 0.4, "150 K": 0.563, "200 K": 0.681, "250 K": 0.768, "300 K": 0.834, "400 K": 0.928, "500 K": 0.987, "600 K": 1.03}}, "minimum_thermal_conductivity": {"method": "Cahill and Pohl's formula, for comparison, with the speeds of sound from Voigt's averages of VASP's r²SCAN+rVV10 elastic constants. For those a learned potential proposed how the ions follow a strain.", "known_error": "For about 75 oxides and nitrides, the value at 300 K was a median 1.0 times the measured one, and 0.7 to 1.6 for eight in ten. Such cells' Young's moduli average about a fifth under the measured ones, so the speeds are probably a tenth low.", "longitudinal_and_transverse_speeds_km_per_s": [6.06, 3.57], "at_300_k_w_per_m_k": 1.1, "at_high_temperature_w_per_m_k": 1.3}, "thermodynamics": {"method": "Our harmonic sums over the same r²SCAN+rVV10 modes of our DFT code, at constant volume.", "known_error": "They weren't checked against measurements. They leave out anharmonicity, expansion, the glass transition and the configurational entropy.", "heat_capacity_j_per_g_k": {"100 K": 0.257, "150 K": 0.409, "200 K": 0.541, "250 K": 0.655, "300 K": 0.753, "400 K": 0.906, "500 K": 1.01, "600 K": 1.09}, "vibrational_entropy_at_300_k_j_per_k_and_mole_of_atoms": 13.1, "zero_point_energy_mev_per_atom": 111.0}, "vibrations": {"method": "Our sums over the same harmonic r²SCAN+rVV10 modes and Allen–Feldman diffusivities of our DFT code, with the cells pooled. A participation ratio is 1 where all atoms share a mode's energy equally.", "known_error": "They weren't checked against measurements. In four cells of various glasses, VASP's wavenumbers agreed within about 5 cm⁻¹ (root mean square). So small a cell describes the lowest band poorly, and overstates a localised mode's participation ratio.", "columns": ["per cent of the modes", "their mean diffusivity in mm²/s", "per cent of the conductivity at 300 K", "their mean participation ratio at Γ", "per cent of the infrared intensity at Γ, by the Born charges of every cell"], "by_wavenumber_per_cm": {"0 to 100": [5.5, 0.913, 17.3, 0.44, 0.0], "100 to 200": [10.4, 0.743, 25.8, 0.46, 0.1], "200 to 300": [10.9, 0.598, 20.2, 0.47, 0.6], "300 to 400": [12.0, 0.47, 15.6, 0.48, 2.8], "400 to 500": [10.8, 0.335, 8.8, 0.43, 7.4], "500 to 600": [6.0, 0.272, 3.3, 0.37, 2.7], "600 to 700": [6.4, 0.302, 3.2, 0.29, 3.3], "700 to 800": [6.8, 0.291, 2.6, 0.31, 4.3], "800 to 900": [6.4, 0.182, 1.2, 0.24, 7.6], "900 to 1000": [4.9, 0.088, 0.3, 0.14, 11.3], "1000 to 1100": [7.2, 0.181, 0.7, 0.18, 27.8], "1100 to 1200": [5.7, 0.247, 0.6, 0.18, 11.6], "1200 to 1300": [2.7, 0.175, 0.2, 0.11, 5.8], "1300 to 1400": [2.2, 0.164, 0.1, 0.06, 7.1], "1400 to 1500": [1.3, 0.123, 0.0, 0.06, 4.0], "1500 to 1600": [0.3, 0.141, 0.0, 0.03, 1.4], "1600 to 1700": [0.1, 0.049, 0.0, 0.02, 0.5], "1900 to 2000": [0.1, 0.036, 0.0, 0.02, 0.7], "2000 to 2100": [0.2, 0.03, 0.0, 0.02, 0.9]}}, "dielectric_response": {"method": "Perturbation theory in r²SCAN+rVV10 by our DFT code, on a shifted 2×2×2 mesh, with the ions' part from the harmonic modes at Γ. One soft mode can dominate that part in a cell, so these are medians over every cell.", "known_error": "These weren't themselves checked against measurements. In 356 oxide cells both constants were a median 2% above those of a method in VASP, whose static constant erred by about 25% against measured oxides. That one was 1.6 to 1.8 times too high for five of nine films with much La or Zr, and only 0.4 to 0.6 of the four highest measured constants, those of Nb₂O₅, SrTa₂O₆, LaLuO₃ and a bismuth borate.", "electronic_dielectric_constant": 2.28, "static_dielectric_constant": 4.0, "mean_born_charges_e": {"B": 2.08, "N": -1.89, "O": -1.62, "Si": 3.19}}, "notes_on_the_results": {"caution": ["In these cells, as last relaxed in r²SCAN+rVV10 by our DFT code, boron has only two neighbours within 2 Å at 5 of 51 sites. The learned potential's fast quench often leaves such atoms, which a real glass needn't have. In r²SCAN+rVV10, cells with them typically have a harmonic mode at 1,800 to 2,100 cm⁻¹, which cells without them lack."]}, "run_times": ["r²SCAN+rVV10 relaxation, perturbation theory with a field and Allen–Feldman sums in our DFT code, 6 runs (97 to 100 atoms): 328 to 685 s each on 16 vCPUs (AMD EPYC)."]}